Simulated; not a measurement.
{"formula": "Y4Se5S", "space_group": "C2/m", "property": "band gap", "method": {"name": "HSE06, without phonons or spin–orbit coupling, but for the values that name the coupling", "program": "dft", "known_error": "In our tests on 27 semiconductors to which it gave under 1 eV, HSE06 missed the measured gap by 0.2 eV on average."}, "notes": ["Coordinates of k are in the reciprocal axes of the conventional cell."], "values": {"band_gap_eV": 0.88, "gap_type": "indirect", "valence_top_at": "zone-boundary point k = (1, 0, −0.5)", "conduction_bottom_at": "zone-boundary point k = (1, 0, 0)", "least_direct_gap_eV": 0.99, "least_direct_gap_at": "Γ", "band_gap_with_spin_orbit_eV": 0.87}, "structure": {"cell": {"a": 17.724, "b": 4.054, "c": 8.066, "beta": 106.71}, "sites": [["Y", "4i", 0.1785, 0, 0.6216], ["Y", "4i", 0.4958, 0, 0.2426], ["Se", "2a", 0, 0, 0], ["Se", "4i", 0.3355, 0, 0.1547], ["Se", "4i", 0.3389, 0, 0.6412], ["S", "2c", 0, 0, 0.5]], "relaxed_in": "r²SCAN+rVV10", "starting_structure": "a calculated one from the Alexandria database"}, "ground_state": {"method": "r²SCAN+rVV10", "program": "dft", "energy_above_hull_meV_per_atom": 93, "band_gap_eV": 0.42, "magnetic_order": "none"}, "notes_on_the_results": {"notes": ["The gap with spin–orbit coupling is HSE06's, less the 0.01 eV that the coupling takes from the gap in r²SCAN on this structure."]}, "run_times": {"this_property": ["HSE06 single point with band energies (10 atoms, 80 k-points, bands at 2 k-points): 30 s on 16 vCPUs (AMD EPYC).", "r²SCAN single point, 2 runs (10 atoms): 8 s (36 k-points) and 18 s (160 k-points) on 4 vCPUs (AMD EPYC).", "r²SCAN single point with band energies (10 atoms, 96 k-points, bands at 156 k-points): 9 s on 16 vCPUs (AMD EPYC).", "r²SCAN single point with band energies (10 atoms, 96 k-points, bands at 27 k-points): 19 s on 4 vCPUs (AMD EPYC).", "r²SCAN+SOC single point with band energies (10 atoms, 60 k-points, with a search for the band edges over many further k-points): 13 s on 16 vCPUs (AMD EPYC).", "Together these used 17 vCPU-minutes.", "Of these, the runs added for a study of the band edges with spin–orbit coupling (methods run: r²SCAN, r²SCAN+SOC) used 8.9 vCPU-minutes.", "A calculation may also rest on runs that weren't added for it."]}}